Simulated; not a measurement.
{"material": "amorphous Sb₁₆Te₅₇S₂₇", "nominal_atomic_percent": {"S": 27.0, "Sb": 16.0, "Te": 57.0}, "how_its_cells_were_made": "A learned potential (a NEP) cooled 6 melts of about 100 atoms (starting temperature 1200 K) at 0.7 K/ps, under 0.3 GPa, and another, PET-MAD, annealed them. VASP, in r²SCAN+rVV10 without spin, then relaxed each glass's atoms and volume at 0 K. The melts were cooled under a load, which was chosen to bring six trial glasses near their measured densities. So fast a quench leaves more disorder than a real glass has, and the composition may really crystallise or unmix.", "cell": "Number 1 of 6. One cell's values scatter about the glass's.", "atoms_in_the_cell": {"S": 27, "Sb": 16, "Te": 57}, "structure": {"method": "A learned potential's quench, last relaxed in r²SCAN+rVV10 by our DFT code.", "cubic_cell_side_angstrom": 14.829, "positions_angstrom": {"S": [[14.13, 3.38, 5.8], [7.17, 7.44, 6.11], [3.65, 4.6, 10.51], [13.57, 11.51, 13.12], [7.22, 2.61, 14.16], [1.26, 13.72, 14.67], [8.8, 2.48, 4.54], [11.65, 3.48, 1.98], [0.23, 4.41, 9.15], [1.21, 6.51, 12.1], [1.37, 10.22, 0.27], [10.7, 12.36, 14.3], [7.01, 5.77, 12.11], [4.12, 6.38, 7.57], [3.91, 3.46, 1.76], [9.58, 12.08, 9.48], [6.73, 5.65, 0.88], [10.02, 5.19, 14.28], [1.52, 0.84, 2.91], [11.55, 4.64, 5.18], [4.33, 7.82, 1.13], [4.11, 8.35, 10.75], [10.54, 0.28, 2.26], [4.56, 14.52, 1.71], [9.17, 6.01, 3.18], [2.15, 11.74, 11.96], [6.96, 4.55, 8.43]], "Sb": [[2.84, 1.31, 0.87], [6.48, 6.99, 8.38], [0.21, 13.38, 12.41], [4.53, 4.0, 8.27], [14.01, 5.36, 11.26], [0.32, 9.59, 12.87], [13.3, 5.01, 7.53], [2.94, 11.96, 14.28], [8.73, 4.84, 5.39], [2.5, 6.71, 9.85], [11.22, 2.21, 4.07], [3.32, 14.3, 3.83], [5.67, 4.46, 13.77], [8.36, 6.95, 13.76], [11.65, 5.77, 3.0], [8.56, 3.92, 1.02]], "Te": [[5.71, 12.32, 11.23], [10.16, 8.09, 11.8], [9.14, 10.14, 8.12], [12.44, 12.97, 5.26], [12.83, 14.33, 2.1], [8.46, 13.36, 2.69], [8.37, 12.26, 0.06], [4.81, 1.44, 5.28], [0.45, 6.98, 5.72], [13.15, 9.27, 6.62], [12.9, 8.17, 9.38], [0.25, 4.42, 2.93], [0.46, 13.13, 5.98], [7.53, 10.27, 11.76], [4.15, 14.4, 8.16], [0.3, 9.81, 9.51], [14.4, 2.31, 14.48], [7.92, 0.44, 9.71], [12.62, 0.17, 13.99], [13.69, 12.3, 9.32], [13.38, 5.67, 14.51], [2.33, 5.16, 4.57], [0.75, 11.57, 3.48], [4.37, 1.02, 12.23], [6.03, 5.33, 4.69], [5.84, 2.83, 3.08], [1.49, 2.57, 6.38], [13.5, 9.79, 3.62], [11.47, 14.74, 7.01], [5.71, 10.79, 8.23], [2.23, 0.54, 9.89], [7.76, 9.06, 2.86], [2.17, 9.17, 6.36], [9.63, 11.03, 5.52], [8.37, 13.62, 6.09], [11.56, 11.71, 10.96], [2.67, 8.93, 2.42], [3.86, 7.88, 13.2], [11.65, 11.35, 1.59], [10.0, 9.03, 1.18], [6.12, 11.98, 5.69], [6.3, 14.08, 13.35], [6.2, 2.41, 10.56], [4.29, 8.77, 4.71], [9.39, 0.2, 11.99], [6.29, 11.39, 2.49], [11.05, 3.19, 8.23], [6.01, 9.43, 14.0], [9.82, 6.57, 9.54], [0.09, 0.65, 8.0], [13.11, 8.41, 14.68], [11.91, 1.2, 11.21], [10.66, 4.01, 10.8], [3.05, 11.85, 7.93], [0.15, 2.7, 11.83], [1.19, 5.33, 0.43], [10.92, 8.25, 5.38]]}}, "density": {"method": "The volume that VASP's r²SCAN+rVV10 gave after the learned potential's quench.", "known_error": "It was about 4% under the measured density in 32 chalcogenide glasses and films.", "g_per_cm3": 5.14}, "thermal_conductivity": {"method": "Calculated by the harmonic theory of Allen and Feldman, in r²SCAN+rVV10 without spin, by our plane-wave PAW DFT code. That relaxed the cell's atoms again at its volume, to 0.003 eV/Å, and found its force constants by perturbation theory, at 300 eV and Γ. They were interpolated to 4×4×4 wavevectors. The long-ranged forces of the Born charges are left out in this cell, where the filled and empty levels at that k-point, which may be a defect's, lie within 0.5 eV, and the levels there are smeared by 0.05 eV. A mode's diffusivity sums its couplings to the others by the heat flux, and we gave that sum's delta function a Gaussian's standard deviation of 0.31 meV, which is four spacings of the lower half of the modes. The modes have Bose–Einstein statistics, and the structure is frozen at every temperature. Anharmonicity, the long free paths of sound waves, any electrons' heat and a film's interfaces are left out.", "known_error": "It usually reads low, and it failed its check on changes. For about 35 chalcogenide glasses and films at room temperature, it gave a median of about 0.75 of the measured value, and 0.6 to 1.15 for eight in ten. Most bulk selenides read about 0.7, as did Ge₂Sb₂Te₅, the best-measured film, while one laboratory's films and two Te-rich glasses mostly read high. It followed the changes among bulk Ge–Ga–Se glasses, but among like tellurides it did worse than assuming none. Other temperatures are unchecked, and many such glasses soften or crystallise below 600 K.", "at_300_k_w_per_m_k": 0.143, "along_x_y_and_z_at_300_k_w_per_m_k": [0.135, 0.135, 0.157], "by_temperature_w_per_m_k": {"100 K": 0.134, "150 K": 0.139, "200 K": 0.141, "250 K": 0.142, "300 K": 0.143, "400 K": 0.143, "500 K": 0.143, "600 K": 0.144}}, "run_times": ["r²SCAN+rVV10 relaxation, perturbation theory and Allen–Feldman sums in our DFT code (100 atoms): 1,034 s on 16 vCPUs (AMD EPYC)."]}